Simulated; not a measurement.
{"formula": "La2Pd2In", "space_group": "Immm", "property": "optical response and colour of a metal", "method": {"name": "r²SCAN", "program": "dft", "known_error": "In our tests on 21 metals, its reflectance near 633 nm missed the measured one by 4 percentage points in the median, but by 19 to 28 in copper, TiN and AuAl₂, and in an earlier test by 38 in VN."}, "notes": ["The spectrum is that of independent particles, without local fields or spin–orbit coupling. The free electrons' damping isn't calculated, but taken as 0.1 eV. The transitions between bands are smeared by 0.1 eV, and their lifetimes, which would smooth peaks and dips, are left out.", "A reflectance is a flat surface's at normal incidence, and the colour is that of its mirror reflection in daylight. They and ε are means over polarisations. The film is free-standing and has that mean ε, and the sunlight is AM1.5G. The sphere is far smaller than the wavelength, and a value for a range is a mean over photon energy. The dip is the lowest clear local minimum from 390 to 750 nm, and its place is only rough.", "r²SCAN misplaces the f levels of La, so the transitions from or to them are unreliable.", "The lowest plasmon is taken as the first energy at which ε₁ rises through zero with an ε₂ under 2, or under 5 if that zero is sharp. The strongest peak of energy loss can lie far higher. Over 8 eV ε₁ often grazes zero, so the plasmon can be many eV wide, and another zero could have counted. Its energy hasn't been tested against measurement."], "caution": "The crystal's structure or ground state is in some doubt; see the notes after the results.", "structure": {"cell": {"a": 4.702, "b": 6.04, "c": 8.651}, "sites": [["La", "4i", 0, 0, 0.295], ["Pd", "4g", 0, 0.2724, 0], ["In", "2b", 0, 0.5, 0.5]], "relaxed_in": "r²SCAN", "starting_structure": "a guess, made by putting other elements into a known structure and scaling its cell"}, "values": {"unscreened_plasma_energy_of_free_electrons_eV": 3.71, "least_unscreened_plasma_energy_over_polarisations_eV": 3.55, "polarisation_of_plasmon_and_onset": "none, as they are those of the mean ε", "lowest_plasmon_eV": 10.76, "interband_onset_eV": null, "reflectance_percent": {"450 nm": 41, "550 nm": 51, "633 nm": 55, "650 nm": 55}, "permittivity_at_633_nm": {"ε1": -3.8, "ε2": 16}, "dip_in_reflectance": {"wavelength_nm": 390, "reflectance_percent": 38}, "interband_ε2": {"0.5 eV": 35, "0.75 eV": 43, "1 eV": 38, "1.25 eV": 28, "1.5 eV": 24, "2 eV": 16, "3 eV": 8.9, "5 eV": 8.5}, "plasmonic_quality_−ε1/ε2_at_633_nm": 0.23, "colour_CIELAB": {"L*": 76, "a*": 1, "b*": 11, "C*": 11}, "sunlight_absorbed_by_an_opaque_piece_percent": 44, "daylight_through_a_10_nm_film_percent": 33, "width_of_hyperbolic_range_eV": 0.0, "absorption_of_a_small_sphere_in_water_um2_per_um3": {"400 to 700 nm": 21, "700 to 1350 nm": 5.6}, "mean_interband_ε2_from_800_to_2500_nm": 35}, "ground_state": {"method": "r²SCAN", "program": "dft", "energy_above_hull_meV_per_atom": 46, "magnetic_order": "none"}, "notes_on_the_results": {"notes": ["The free electrons' plasma energy is 3.71 eV (3.9 along a, 3.5 along b and 3.6 along c). The mean ε₁ first rises through zero at 0.58 eV, but with an ε₂ of 47 that is too damped to count as a plasmon. The lowest zero that is sharp, or has little loss, is the plasmon at 10.76 eV.", "Up to 8 eV, the mean ε₂ of the transitions between bands has local peaks of 44 at 0.7 eV and 13 at 3.7 eV. It is already over 1 at 0.3 eV, the lowest energy that is looked at, so no onset is given. A clear window, in which it stays under 1 just above the plasmon, is looked for only where the plasmon lies under 5 eV.", "At 633 nm, by axis, ε is −2.9 + 11i along a, −6.9 + 21i along b and −1.7 + 17i along c. Depending on the polarisation, it reflects 50% along a, 61% along b and 53% along c, a contrast of 11 points.", "The absorption of a small sphere of it in water has no strong, clear peak between 0.5 and 5 eV, but rises to 65 μm² per μm³ by 5 eV. The sphere's plasmon needs ε₁ near −3.5 and a small ε₂.", "From 2.37 eV to 3.40 eV, ε₁ is negative for one polarisation and positive for another, and that is the widest of several such stretches. But to count as hyperbolic it has to be larger in size than ε₂ in both, and no such range is 0.05 eV wide. Within that stretch it comes nearest at 2.81 eV, where ε is 2.7 + 8.2i along a, −3.6 + 9.3i along b and 3.4 + 8.8i along c.", "The remaining notes are on the crystal's structure and ground state.", "The crystal lies 46 meV per atom above another structure of this formula, one from the Materials Project in space group P4/mbm."]}, "run_times": {"this_property": ["r²SCAN single point with independent-particle optics (5 atoms, 576 k-points, 288-point k-mesh for the optics, 106 bands, k·p interpolation between the k-points): 2.3 min on 4 vCPUs (Intel Xeon)."]}}